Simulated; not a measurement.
{"formula": "Zr4RhCd", "space_group": "P4/mmm", "property": "Bader charges", "method": {"name": "r²SCAN, with Bader's analysis of the density", "program": "our DFT code", "known_error": "In our tests on over 100 crystals, our DFT code's and VASP's mean charges of an element differed by 0.01 e in the median, and by about 0.3 e at most, in perchlorates, where our DFT code's match a calculation with all the electrons."}, "notes": ["Sites are numbered by element in the order of the structure's list, and are given only where an element's atoms differ by 0.05 e or more.", "A Bader charge is not an oxidation state: in a salt it's usually smaller, and in an alloy it also counts how the atoms share the space.", "Our own script averages the atoms' charges, and gives any maximum of the density on a bond between two like atoms of a non-metal or metalloid to those atoms.", "Electrons between the atoms, as in an electride, count as an atom's unless the density has a maximum there."], "values": {"mean_charges_e": {"Zr": 0.69, "Rh": -1.75, "Cd": -1.01}, "charges_of_unlike_sites_e": {"Zr1": 0.36, "Zr2": 1.02}, "mean_basin_volumes_Å3": {"Zr": 19.1, "Rh": 23.5, "Cd": 25.7}}, "structure": {"cell": {"a": 3.317, "c": 11.425}, "sites": [["Zr", "2g", 0, 0, 0.3224], ["Zr", "2h", 0.5, 0.5, 0.142], ["Rh", "1a", 0, 0, 0], ["Cd", "1d", 0.5, 0.5, 0.5]], "relaxed_in": "r²SCAN", "starting_structure": "a calculated one from the Open Quantum Materials Database"}, "ground_state": {"method": "r²SCAN", "program": "our DFT code", "energy_above_hull_meV_per_atom": 0, "magnetic_order": "none"}, "run_times": {"this_property": ["Our DFT code, r²SCAN single point with Bader charges (6 atoms, 726 k-points): 34 s on 4 vCPUs (Intel Xeon)."]}}